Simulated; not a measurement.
{"formula": "SrBiO3", "space_group": "C2/c", "property": "point defect", "of": {"defect": "N on O's site", "site": ["O", "8f", 0.1759, 0.027, 0.3736]}, "method": {"name": "r²SCAN supercell at one k-point, searched from several starting structures in PBEsol, corrected for its size, and set against HSE06's band edges", "program": "VASP 6.6.1, with our DFT code for the band edges and the permittivity, and pydefect 0.10.1 for the correction", "known_error": "Twenty-four acceptors' levels were 0.26 eV from measured ones on average, and mostly too deep; formation energies were 0.5 eV off for Schottky and Frenkel pairs, nearly all in halides, and a like calculation of neutral oxygen vacancies was 0.8 eV off."}, "notes": ["Only the nearest neighbours are listed, so longer bonds may be left out."], "caution": "Some of these results are doubtful; see the notes after them.", "structure": {"cell": {"a": 10.582, "b": 6.047, "c": 10.328, "beta": 109.21}, "sites": [["Sr", "8f", 0.1371, 0.2038, 0.6311], ["Bi", "4c", 0.25, 0.25, 0], ["Bi", "4e", 0, 0.276, 0.25], ["O", "8f", 0.0786, 0.2313, 0.0647], ["O", "8f", 0.1523, 0.4587, 0.8309], ["O", "8f", 0.1759, 0.027, 0.3736]], "relaxed_in": "r²SCAN", "starting_structure": "a calculated one from the Alexandria database"}, "values": {"host_band_gap_eV": 1.38, "stable_charges": [1, -1], "further_charges_may_be_stable": true, "transition_levels": [{"charges": "+1/-1", "above_valence_band_eV": null, "below_conduction_band_eV": null}], "formation_energy_with_fermi_level_at_valence_band_top_eV": {"+1": null, "-1": 5.64}, "formation_energy_with_fermi_level_in_mid_gap_eV": null, "growth_for_these_energies": {"chemical_potentials_from_elements_at_0_K_eV": {"N": -1.03, "O": -0.7}, "in_equilibrium_with": ["the phases into which the crystal would decompose, in its place", "N₂ gas at 1000 K and 1 bar", "solid Sr₄Bi₂O₉ (structure by analogy)", "solid SrBi₂O₄ from the Materials Project", "solid Sr₂Bi₂O₇ (structure by analogy)"]}}, "ground_state": {"method": "r²SCAN", "program": "our DFT code", "energy_above_hull_meV_per_atom": 14, "magnetic_order": "none"}, "notes_on_the_results": {"notes": ["Charges from +1 to −1 were calculated, in a supercell of 60 atoms whose images lie 10.3 Å apart. There, at one mean-value k-point, away from Γ, VASP relaxed ten defect structures with PBEsol, and then, with r²SCAN, the best at each charge that the defect held. A relaxation stops, often at its first step in the second functional, once it is predicted to gain under 4 meV more in the first or 8 meV in the second, and that gain is counted. One that runs out of steps may have up to 50 meV left. The size correction (after Kumagai and Oba) uses a static permittivity of 23 to 31 by axis. Of three sites it is on the one that is lowest at a charge of −1, by 0.04 and 0.08 eV in PBEsol. Its other charges were started only there, and on another site its levels may differ.", "Aligned by the mean electrostatic potential, HSE06's valence-band top lies 0.37 eV below r²SCAN's, and its conduction-band bottom 0.12 eV above r²SCAN's, whose gap is 0.89 eV with the supercell's settings. These values leave out spin–orbit coupling, which narrows the ground state's gap by 0.07 eV. Unless it is said below, a deep level stays put while those edges move, so its depth changes by that edge's shift.", "The level (+1/−1) isn't settled: at a charge of 0, not every starting structure settled in the search for a distortion that traps its electron. The charge of −1 may not be stable at all, since the state at a charge of 0 may lie lower. It isn't clear whether one of its orbitals shifts with a band edge from r²SCAN to HSE06, which leaves its formation energy unsettled.", "At a charge of −1, it has 2 Bi at 2.11 to 2.25 Å, where O had 2 Bi at 2.11 to 2.41 Å. At a charge of +1, it has 2 Bi at 2.17 Å and 1 Sr at 2.62 Å, where O had 2 Bi at 2.11 to 2.41 Å and 1 Sr at 2.58 Å.", "By these energies the crystal can't form from O₂ at 1000 K and 1 bar (−1.10 eV for O), so, of the growths that its competing phases allow, the one that needs the least of that gas is taken, whether or not it is the best. These energies put the crystal 11 meV per atom above its competing phases of other formulas, which is within the functional's error, so it is taken as level with them, which narrows the chemical potentials' range or fixes them.", "Not every starting structure settled in the search for a distortion that traps an electron at a charge of +1, so a lower state at a charge of 0 may have been missed.", "These further numbers aren't settled. A state at a charge of 0 isn't counted, since a carrier might trap itself more deeply. If it is counted, then by r²SCAN's own states, at +1, 0 and −1, the metastable (+1/0) lies 0.11 eV below the conduction-band bottom. A carrier in a wide orbital is counted from its band edge there, and moves with it from r²SCAN to HSE06. The energy of so spread a hole depends on the cell. At its one k-point, the perfect crystal's highest filled level lies 0.00 eV below the valence-band top.", "A charge of 0 may be stable too, since there is only a bound on its energy.", "These numbers aren't settled, and are only for information. With the Fermi level at the valence-band top, the formation energy came out at 3.91 eV at a charge of +1. Counted from the valence-band top, the runs put the level (+1/−1) at 0.86 eV. In mid-gap the formation energy came out at 4.60 eV.", "The remaining notes are on the crystal's structure and ground state.", "The crystal lies 14 meV per atom above another structure of this formula, a measured one (COD 1008815) in space group P2_1/c.", "At its size, the gap in r²SCAN is typically 20 to 40% too narrow, by our tests, and can be under half the real one."]}, "run_times": {"this_property": ["Our DFT code, r²SCAN single point (20 atoms, 32 k-points): 10 s on 4 vCPUs (AMD EPYC).", "Our DFT code, HSE06 single point with band energies (20 atoms, 64 k-points, bands at 2 k-points): 3.6 min on 16 vCPUs (Intel Xeon).", "Our DFT code, r²SCAN single point with band energies (20 atoms, 64 k-points, bands at 4 k-points): 13 s on 4 vCPUs (AMD EPYC).", "Our DFT code, r²SCAN DFPT Γ-point phonons, permittivity and Born charges with their ground state (20 atoms, 72 k-points, further k-points of its own for the field's response): 2.0 min on 16 vCPUs (AMD EPYC).", "pydefect, finite-size charge corrections, 10 runs: 2 to 3 s each on 4 vCPUs, summing to 23 s.", "Its runs, timed or not, include those on the perfect crystal, and any on an element, but not those behind its hull of competing phases."]}}